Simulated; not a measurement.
{"material": "Fd-3m SrPd₂(100) on P6₃/mmc PtSn(10-10)", "family": "joints between two conductors", "design": {"substrate": "PtSn", "film": "SrPd2", "fit": 1}, "method": "One abrupt interface between two stoichiometric slabs in vacuum, at 0 K, with the film strained to the substrate. Indices are on the axes of each space group's standard setting. Each crystal was relaxed beforehand in r²SCAN+rVV10 in VASP. The learned potential PET-MAD ranked its faces and endings, and with D3 chose the arrangement, and but for magnetic metals and some other magnets set the film's thinning and inner displacements and each slab's far face, which DFT holds as they are. r²SCAN+rVV10 in our DFT code (PAW, 480 eV, dipole correction) relaxed up to 6 Å on each side of the interface, and the same atoms of each slab alone, for up to three pairs of endings. The values are those of the pair with the highest work of separation less the cost of its two cuts, which is the potential's less what the bare slabs gain in DFT.", "check_against_measurements": {"summary": "The works were compared with published values for 30 pairs. The 6 pairs of solid elements, whose values rest on estimated surface energies, were 0.27 J/m² off (root mean square), but the 24 of a metal on a carbide, nitride or boride, mostly measured as liquid drops and then raised by 28% (the median by which the solid metals' calculated surface energies exceed their liquids' measured surface tensions), were 1.3 J/m² too high on average, and their differences hardly beat predicting none (1.15 against 1.26 J/m²). The work functions of 41 faces, nearly all of elements, were 0.31 eV off, and 0.11 eV too low on average. Works between other compounds, and the distance, are unchecked. About a fifth of the library was added after this comparison: most of its magnets, ordered alloys and semimetals, every crystal of over 24 atoms, and those with Pr, Nd or a noble gas.", "properties": {"work of separation": {"bar": "missed, with an error in a change of 1.18 J/m², against a bar of 0.45 and 1.44 for predicting no change", "least_change_taken_as_resolved": "1.45 J/m²"}, "contact potential": {"bar": "missed, with an error in a change of 0.41 eV, against a bar of 0.30 and 0.82 for predicting no change", "least_change_taken_as_resolved": "0.45 eV"}}}, "warnings": ["Nothing tests how far the two crystals would react in time, or whether this interface could be grown. Other faces, endings or oxygen contents can give very different values."], "substrate": {"formula": "PtSn", "space_group": "P6_3/mmc", "lattice_lengths_A": [4.128, 4.128, 5.466], "face": "(10-10)", "cells_in_the_ending": 1, "outer_planes_before_relaxing": "Sn, Pt₂ at 1.2 Å, Sn at 2.4 Å", "on_the_relaxed_bare_face": "each element's outermost atom lies at a depth of 0.0 Å for Sn and 1.1 Å for Pt", "bare_work_function_eV": 4.54}, "film": {"formula": "SrPd2", "space_group": "Fd-3m", "lattice_lengths_A": [7.834, 7.834, 7.834], "face": "(100)", "cells_in_the_ending": 1, "outer_planes_before_relaxing": "Pd, Sr at 1.0 Å, Pd₂ at 2.0 Å, Sr at 2.9 Å (the cut goes through a plane of Pd₂, and leaves it partly filled, with Pd)", "on_the_relaxed_bare_face": "each element's outermost atom lies at a depth of 0.0 Å for Pd and 0.4 Å for Sr", "note": "The lattice lengths are the unstrained crystal's, and the bare levels the strained film's.", "bare_work_function_eV": 3.12}, "fit": "3 cells of SrPd₂(100) on 4 of PtSn(10-10), with [011] along [0001], in 90.3 Å² and 118 atoms; the film is strained by −0.6% and −1.3% in the plane and +1.4% along its normal", "values": {"work_of_separation_J_per_m2": 2.33, "shortest_distance_across_A": 2.67, "contact_potential_eV": -1.42}, "standard_errors": {}, "definitions": {"work_of_separation_J_per_m2": "The energy to part the interface into two relaxed slabs, with the film still strained.", "shortest_distance_across_A": "The shortest distance between an atom of the substrate and one of the film.", "contact_potential_eV": "The film's work function less the substrate's, on the bare faces that join."}, "search": ["the learned potential PET-MAD, with D3's dispersion, relaxed 30 placings of 3 pairs of endings, and has a work of separation of 2.45 J/m² for this one", "PtSn ends, before relaxing and in one cell of its face, in Sn, Pt₂ at 1.2 Å, Sn at 2.4 Å", "SrPd₂ ends, before relaxing and in one cell of its face, in Pd, Sr at 1.0 Å, Pd₂ at 2.0 Å, Sr at 2.9 Å (the cut goes through a plane of Pd₂, and leaves it partly filled, with Pd)"], "other_endings": ["in the same DFT with SrPd₂ ending in Sr, Pd₂ at 1.0 Å, Sr at 2.0 Å, Pd₂ at 2.9 Å, which ranks 0.10 J/m² behind: contact potential −2.06 eV and work of separation 2.11 J/m², with a bare work function of 2.47 eV for SrPd₂ and Pd–Sn nearest across (its joined cell's furthest atom, of Sn, moved 0.30 Å)", "in the same DFT with SrPd₂ ending in Pd₂, Sr at 1.0 Å, Pd₂ at 2.0 Å, Sr at 2.9 Å, which ranks 0.25 J/m² behind: contact potential −0.68 eV and work of separation 1.98 J/m², with a bare work function of 3.85 eV for SrPd₂ and Pd–Sn nearest across (its joined cell's furthest atom, of Sr, moved 0.95 Å)"], "bonding": "shortest distance across 2.67 Å (Pd–Pt, the film's atom first); contacts within 1.17 times their covalent radii and 0.7 Å of both atoms' shortest: Pd–Pt 6.6 per nm² at 2.67–2.86 Å, Pd–Sn 15.5 per nm² at 2.67–2.99 Å, Sr–Pt 6.6 per nm² at 3.02–3.43 Å, Sr–Sn 3.3 per nm² at 3.18–3.40 Å", "structure": {"cell_A": [[0.0, 5.466, 0.0], [-16.512, 0.0, 0.0], [0.0, 0.0, 38.4]], "symbols": "Sn Pt Pt Sn Sn Pt Pt Sn Sn Pt Pt Sn Sn Pt Pt Sn Sn Pt Pt Sn Sn Pt Pt Sn Sn Pt Pt Sn Sn Pt Pt Sn Sn Pt Pt Sn Sn Pt Pt Sn Sn Pt Pt Sn Sn Pt Pt Sn Sn Pt Pt Sn Sn Pt Pt Sn Sn Pt Pt Sn Sn Pt Pt Sn Pd Sr Pd Pd Sr Pd Pd Sr Pd Pd Sr Pd Pd Sr Pd Pd Sr Pd Pd Sr Pd Pd Sr Pd Pd Sr Pd Pd Sr Pd Pd Sr Pd Pd Sr Pd Pd Sr Pd Pd Sr Pd Pd Sr Pd Pd Sr Pd Pd Sr Pd Pd Sr Pd", "substrate_atoms": 64, "positions_from_the_learned_potential_A": [[-12.39, 1.37, 6.71], [-10.32, 5.45, 7.77], [-10.32, 2.76, 7.77], [-8.26, 4.1, 8.9], [-10.32, 1.37, 10.1], [-12.39, 5.47, 11.28], [-12.38, 2.73, 11.28], [-10.32, 4.1, 12.46], [-12.38, 1.37, 13.65], [-10.32, 0.0, 14.82], [-10.28, 2.73, 14.77], [-8.26, 4.11, 16.01], [-10.25, 1.47, 17.15], [-12.38, 0.04, 17.92], [-12.39, 2.72, 18.33], [-10.48, 4.32, 19.41], [-8.26, 1.37, 6.71], [-6.2, 5.45, 7.77], [-6.2, 2.76, 7.77], [-4.13, 4.1, 8.9], [-6.19, 1.37, 10.1], [-8.26, 5.47, 11.28], [-8.26, 2.73, 11.28], [-6.19, 4.1, 12.46], [-8.26, 1.37, 13.65], [-6.18, 0.0, 14.85], [-6.18, 2.74, 14.87], [-4.13, 4.14, 16.11], [-6.14, 1.34, 17.25], [-8.32, 0.02, 18.33], [-8.22, 2.76, 18.36], [-6.31, 4.04, 19.76], [-4.13, 1.37, 6.71], [-2.07, 5.45, 7.77], [-2.07, 2.76, 7.77], [-0.0, 4.1, 8.9], [-2.06, 1.37, 10.1], [-4.13, 5.47, 11.28], [-4.13, 2.73, 11.28], [-2.06, 4.1, 12.46], [-4.13, 1.37, 13.65], [-2.08, 0.0, 14.85], [-2.09, 2.74, 14.87], [-16.51, 4.11, 16.01], [-2.12, 1.33, 17.25], [-4.14, 5.44, 18.56], [-4.13, 2.71, 18.42], [-1.95, 4.03, 19.77], [-0.0, 1.37, 6.71], [-14.45, 5.45, 7.77], [-14.45, 2.76, 7.77], [-12.39, 4.1, 8.9], [-14.45, 1.37, 10.1], [-0.0, 5.47, 11.28], [-0.0, 2.73, 11.28], [-14.45, 4.1, 12.46], [-16.51, 1.37, 13.65], [-14.45, 0.0, 14.82], [-14.49, 2.73, 14.77], [-12.38, 3.97, 15.85], [-14.52, 1.47, 17.15], [-16.46, 0.02, 18.34], [-0.05, 2.76, 18.36], [-14.29, 4.32, 19.41], [-15.17, 0.66, 31.69], [-1.41, 2.04, 31.31], [-13.8, 4.73, 29.92], [-0.03, 4.72, 29.92], [-15.17, 2.04, 29.04], [-1.41, 3.36, 28.03], [-1.41, 0.65, 28.01], [-15.17, 4.76, 27.04], [-0.03, 2.02, 26.05], [-13.79, 2.02, 26.05], [-1.39, 4.77, 25.08], [-15.16, 0.6, 24.06], [-15.18, 3.34, 24.04], [-1.34, 2.07, 23.16], [-13.83, 4.63, 22.06], [-0.08, 4.71, 21.97], [-15.23, 1.72, 21.0], [-1.64, 1.23, 20.18], [-9.67, 0.66, 31.69], [-12.42, 2.04, 31.31], [-8.29, 4.73, 29.92], [-11.04, 4.72, 29.92], [-9.67, 2.04, 29.04], [-12.42, 3.36, 28.03], [-12.42, 0.65, 28.01], [-9.66, 4.76, 27.04], [-11.04, 2.02, 26.05], [-8.29, 2.02, 26.05], [-12.42, 4.76, 25.08], [-9.67, 0.59, 24.06], [-9.64, 3.34, 24.04], [-12.41, 2.06, 23.12], [-8.24, 4.69, 21.96], [-11.0, 4.63, 22.05], [-9.59, 1.72, 21.0], [-12.42, 0.85, 20.44], [-4.16, 0.66, 31.69], [-6.92, 2.04, 31.31], [-2.79, 4.73, 29.92], [-5.54, 4.72, 29.92], [-4.17, 2.04, 29.04], [-6.91, 3.36, 28.03], [-6.91, 0.65, 28.01], [-4.16, 4.76, 27.04], [-5.54, 2.02, 26.05], [-2.78, 2.02, 26.05], [-6.94, 4.77, 25.08], [-4.16, 0.65, 24.15], [-4.16, 3.39, 24.13], [-6.96, 2.06, 23.16], [-2.79, 4.79, 22.19], [-5.54, 4.8, 22.19], [-4.15, 1.95, 21.34], [-6.67, 1.23, 20.2]], "relaxed_positions_A": [[-12.39, 1.37, 6.71], [-10.32, 5.45, 7.77], [-10.32, 2.76, 7.77], [-8.26, 4.1, 8.9], [-10.32, 1.37, 10.1], [-12.39, 5.47, 11.28], [-12.38, 2.73, 11.28], [-10.32, 4.1, 12.46], [-12.38, 1.37, 13.65], [-10.32, 0.01, 14.84], [-10.28, 2.73, 14.77], [-8.25, 4.11, 16.0], [-10.25, 1.49, 17.17], [-12.39, 0.05, 17.91], [-12.39, 2.73, 18.35], [-10.53, 4.35, 19.46], [-8.26, 1.37, 6.71], [-6.2, 5.45, 7.77], [-6.2, 2.76, 7.77], [-4.13, 4.1, 8.9], [-6.19, 1.37, 10.1], [-8.26, 5.47, 11.28], [-8.26, 2.73, 11.28], [-6.19, 4.1, 12.46], [-8.26, 1.37, 13.65], [-6.18, 0.01, 14.84], [-6.17, 2.73, 14.89], [-4.13, 4.15, 16.11], [-6.15, 1.32, 17.28], [-8.34, 0.0, 18.32], [-8.22, 2.76, 18.36], [-6.35, 4.03, 19.81], [-4.13, 1.37, 6.71], [-2.07, 5.45, 7.77], [-2.07, 2.76, 7.77], [-0.0, 4.1, 8.9], [-2.06, 1.37, 10.1], [-4.13, 5.47, 11.28], [-4.13, 2.73, 11.28], [-2.06, 4.1, 12.46], [-4.13, 1.37, 13.65], [-2.07, 0.01, 14.84], [-2.09, 2.73, 14.89], [-16.52, 4.11, 16.0], [-2.11, 1.31, 17.27], [-4.13, 5.44, 18.55], [-4.13, 2.73, 18.41], [-1.92, 4.02, 19.82], [-0.0, 1.37, 6.71], [-14.45, 5.45, 7.77], [-14.45, 2.76, 7.77], [-12.39, 4.1, 8.9], [-14.45, 1.37, 10.1], [-0.0, 5.47, 11.28], [-0.0, 2.73, 11.28], [-14.45, 4.1, 12.46], [-16.51, 1.37, 13.65], [-14.45, 0.01, 14.84], [-14.49, 2.73, 14.77], [-12.38, 3.96, 15.86], [-14.53, 1.49, 17.18], [-16.44, -0.0, 18.33], [-0.05, 2.75, 18.36], [-14.25, 4.35, 19.46], [-15.16, 0.66, 31.74], [-1.4, 2.03, 31.35], [-13.79, 4.72, 29.96], [-0.02, 4.72, 29.97], [-15.17, 2.04, 29.08], [-1.4, 3.35, 28.08], [-1.4, 0.64, 28.06], [-15.16, 4.76, 27.09], [-0.02, 2.01, 26.1], [-13.78, 2.01, 26.1], [-1.38, 4.76, 25.12], [-15.16, 0.62, 24.1], [-15.18, 3.35, 24.09], [-1.36, 2.06, 23.18], [-13.84, 4.67, 22.11], [-0.08, 4.71, 22.05], [-15.25, 1.75, 21.02], [-1.62, 1.2, 20.18], [-9.66, 0.66, 31.74], [-12.41, 2.03, 31.35], [-8.28, 4.72, 29.96], [-11.03, 4.72, 29.97], [-9.66, 2.04, 29.08], [-12.41, 3.35, 28.08], [-12.41, 0.64, 28.06], [-9.66, 4.76, 27.09], [-11.03, 2.01, 26.1], [-8.28, 2.01, 26.1], [-12.41, 4.77, 25.12], [-9.66, 0.62, 24.1], [-9.64, 3.35, 24.09], [-12.41, 2.09, 23.14], [-8.22, 4.7, 22.04], [-10.97, 4.67, 22.11], [-9.57, 1.75, 21.01], [-12.41, 0.88, 20.45], [-4.15, 0.66, 31.74], [-6.91, 2.03, 31.35], [-2.78, 4.72, 29.96], [-5.53, 4.72, 29.97], [-4.16, 2.04, 29.08], [-6.9, 3.35, 28.08], [-6.9, 0.64, 28.06], [-4.15, 4.76, 27.09], [-5.53, 2.01, 26.1], [-2.78, 2.01, 26.1], [-6.93, 4.76, 25.12], [-4.15, 0.66, 24.19], [-4.15, 3.4, 24.17], [-6.94, 2.06, 23.19], [-2.79, 4.8, 22.22], [-5.51, 4.81, 22.23], [-4.15, 1.96, 21.33], [-6.68, 1.21, 20.19]], "largest_force_eV_per_A": 0.016}, "run_times": ["structure search with the learned potential PET-MAD and D3 (118 atoms): 165 s on 16 vCPUs (Intel Xeon).", "r²SCAN+rVV10 relaxation of a slab in our DFT code, 7 runs (54 to 118 atoms): 53 to 453 s each on 16 vCPUs (AMD EPYC, Intel Xeon).", "r²SCAN+rVV10 single point of a slab in our DFT code, 7 runs (54 to 118 atoms): 27 to 291 s each on 16 vCPUs (AMD EPYC, Intel Xeon)."]}